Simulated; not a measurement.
{"formula": "ScCo2BC", "space_group": "Cmcm", "property": "relaxed structure and formation energy", "method": {"name": "r²SCAN", "program": "dft", "known_error": "On alloys and other crystals with few anions or none in our tests, it missed measured formation enthalpies by 0.05 eV per atom and volumes by 1.5% on average. Its competing phases and elements may have used any of our builds. Put on one zero, their energies agreed within 0.13 meV per atom in nine of ten, but about one magnetic run in fifty ended in another state."}, "notes": ["A learned potential took the relaxation's first steps, and DFT finished it. No distortion of lower symmetry was looked for, except any that an order of spins or orbitals brings, so the crystal may be unstable against one.", "The hull is built from a list of measured and predicted phases of these elements, in the same method. Most of those were relaxed by a learned potential and then loosely by DFT, which in a few left the potential's cell as it was.", "In our tests the cohesive energies of 22 transition metals missed by 0.4 eV per atom on average, and a compound carries its elements' errors in proportion.", "The states at the Fermi level are averaged over about 0.1 eV.", "Our list of phases has no other structure of this formula, so none was compared.", "r²SCAN puts the magnetic metals Cr, Fe and Co too low in energy beside many of their compounds, so one that has been made can seem unstable, most of all where that element is among its competing phases. In our tests, the formation energies of CoSb, Co₂P, Zr₂Co, HfCo₂, FeGe, FeSi and Cr₃Si lay about 0.1 to 0.2 eV per atom above measured ones, but those of Pt's alloys with Cr or Fe (CrPt₃, FePt, FePt₃ and Fe₃Pt) lay about as far below."], "values": {"formation_energy_eV_per_atom": -0.355, "energy_above_hull_meV_per_atom": 69, "cohesive_energy_eV_per_atom": 5.81, "band_gap_eV": 0.0, "states_at_fermi_level_per_eV_per_atom": 0.54, "unenhanced_sommerfeld_coefficient_mJ_per_K2_per_mol_of_atoms": 1.28, "density_g_per_cm3": 6.0, "volume_Å3_per_atom": 10.27, "magnetic_order": "none", "dimensions_of_bonding": 3, "is_polar": false, "nearest_neighbours_Å": {"Co–C": 1.73, "Co–B": 2.13, "Sc–C": 2.34}, "neighbours": {"Sc": "4 C at 2.34 Å, 3 B (2 at 2.71 and 1 at 2.78 Å), 10 Co (4 at 2.83, 4 at 2.98 and 2 at 3.00 Å) and 4 Sc (2 at 3.29 and 2 at 3.32 Å)", "Co": "1 C at 1.73 Å, 3 B (2 at 2.13 and 1 at 2.17 Å), 3 Co (1 at 2.38 and 2 at 2.40 Å) and 5 Sc (2 at 2.83, 2 at 2.98 and 1 at 3.00 Å) [CoCB₃ tetrahedron, uneven bonds, angles 102 to 114°]", "B": "6 Co (4 at 2.13 and 2 at 2.17 Å) and 3 Sc (2 at 2.71 and 1 at 2.78 Å)", "C": "2 Co at 1.73 Å (180° apart) and 4 Sc at 2.34 Å"}, "lowest_mixture_of_other_formulas": [{"formula": "Sc2B3C", "space_group": "Fmmm", "share_of_atoms": 0.4, "formation_energy_eV_per_atom": -0.821, "structure_is_from": "our own calculations"}, {"formula": "Co", "share_of_atoms": 0.378}, {"formula": "Sc3CoC4", "space_group": "Immm", "share_of_atoms": 0.178, "formation_energy_eV_per_atom": -0.535, "structure_is_from": "the Materials Project"}, {"formula": "C", "share_of_atoms": 0.044}], "energy_above_that_mixture_meV_per_atom": 69}, "structure": {"cell": {"a": 3.318, "b": 9.854, "c": 6.285}, "sites": [["Sc", "4c", 0, 0.4507, 0.25], ["Co", "8f", 0, 0.1711, 0.0605], ["B", "4c", 0, 0.7327, 0.25], ["C", "4a", 0, 0, 0]], "relaxed_in": "r²SCAN", "before_relaxation": {"source": "a calculated one from the Alexandria database", "space_group": "Cmcm", "cell": {"a": 3.325, "b": 9.982, "c": 6.317}, "sites": [["Sc", "4c", 0, 0.4509, 0.25], ["Co", "8f", 0, 0.1712, 0.0601], ["B", "4c", 0, 0.733, 0.25], ["C", "4a", 0, 0, 0]]}}, "notes_on_the_results": {"notes": ["Through its 4 C, Sc shares edges with 4 Sc, and corners with 4 Sc (Sc–C–Sc 180°). That count leaves out Co and B.", "The formation energy is relative to hcp Sc (ferromagnetic in r²SCAN, unlike the real metal; the moments lower that metal by about 40 meV per Sc atom), ferromagnetic fcc Co (lower in r²SCAN than its usual form), α-rhombohedral B and graphite.", "No lower state came from starting with parallel or opposed spins."]}, "run_times": {"relaxation_and_ground_state": ["The learned potential PET-OMat, first guess at the structure, which DFT may not use (10 atoms): 12 s on 4 vCPUs (AMD EPYC).", "r²SCAN single point, 9 runs (10 atoms): from 8 s (400 k-points, light settings) to 29 s (864 k-points) on 4 vCPUs (AMD EPYC), summing to 2.5 min.", "r²SCAN single point, 3 runs (spin-polarised, light settings): from 10 s (10 atoms, 324 k-points) to 19 s (20 atoms, 200 k-points) on 16 vCPUs (AMD EPYC), summing to 44 s.", "r²SCAN relaxation (10 atoms, 400 k-points, 5 steps): 9 s on 16 vCPUs (AMD EPYC).", "r²SCAN single point with band energies (10 atoms, 432 k-points, bands at 360 k-points): 10 s on 16 vCPUs (AMD EPYC).", "Together these used 28 vCPU-minutes."]}}